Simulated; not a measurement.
{"formula": "CsRbNpF6", "space_group": "P-31c", "property": "orbital make-up of the electronic states", "method": {"name": "r²SCAN+U (U = 1 eV on Np), with Löwdin's projections of the states", "program": "dft", "known_error": "We haven't tested it with a U on an f shell, and without a U another choice of orbitals often changes a share by 10 to 60% of itself, and typically moves a centre by 0.1 eV, or by 0.3 for an early metal's d and 0.7 for a metal's p."}, "notes": ["The DFT code projects the states on free atoms' orbitals, made orthogonal by Löwdin's method, and our own script averages over energy, so counts and shares are approximate.", "A shell's centre is the mean energy of the middle 80% of its filled states, over all its element's atoms, and its marks are the means around their 10% and 90% points. Its count includes its share of the bonds, so a formally empty shell has one too.", "What a shell has below the lowest energy that is counted, as in the 2s bands of N, O and F, is left out, so its count can be short.", "Energies are from the valence-band top, and states are counted down to −12 eV, or −17 for Cs 5p and Rb 4p. A shell may have gaps between its marks, so its centre is a mean and needn't be a level. Weight in a distant band can pull a mark far out, and the centre too.", "The U lowers the filled states of the shell that it acts on and raises the empty ones, so these figures depend on its size.", "In reality the 5f states of Np are much changed by spin–orbit coupling and by correlation, which are left out, so their figures are only a rough guide.", "The shares of the highest filled and the lowest empty state are means over any states that are degenerate with them. Those within 0.3 eV can differ, since a flatter band nearby can outweigh that state.", "The rest of the states lies in shells that aren't named, such as most elements' outer s, or in no orbital, as between the atoms. Most metals' empty p shells aren't projected on, so their neighbours' counts and shares take in part of that weight.", "The empty d shell of Cs isn't projected on, so the other atoms' shares take in part of that weight.", "The d shell of Np is wide enough to take in part of the neighbours' states, so its weight in the filled states can be too high.", "These states are calculated without spin–orbit coupling, which would split Cs 5p and Rb 4p.", "The remaining notes are on the crystal's structure and ground state.", "The ground state's moments on neptunium are the spins alone, without the orbital moments that spin–orbit coupling brings. The real moments on neptunium, and their order, may be quite different, or they may vanish.", "With spin–orbit coupling a gap in r²SCAN+U is usually too narrow, so it needn't be nearer the real one than the gap without.", "r²SCAN+U can choose the wrong magnetic order, or give one to a crystal that really has none."], "caution": "The crystal's structure or ground state is in some doubt; see the notes after the results.", "values": {"filled_shells": {"Cs 5p": {"electrons_per_atom": 6.0, "centre_eV": -6.76, "lower_mark_eV": -6.8, "upper_mark_eV": -5.8}, "Rb 4p": {"electrons_per_atom": 6.0, "centre_eV": -9.33, "lower_mark_eV": -9.3, "upper_mark_eV": -9.3}, "Np 6d": {"electrons_per_atom": 1.2, "centre_eV": -4.22, "lower_mark_eV": -4.9, "upper_mark_eV": -3.9}, "Np 5f": {"electrons_per_atom": 3.6, "centre_eV": -0.82, "lower_mark_eV": -3.6, "upper_mark_eV": 0.0}, "F 2p": {"electrons_per_atom": 5.6, "centre_eV": -3.55, "lower_mark_eV": -4.5, "upper_mark_eV": -2.9}}, "shares_within_0.3_eV_of_the_valence_band_top_percent": {"Np 5f": 87, "F 2p": 12, "the rest": 1}, "shares_within_0.3_eV_of_the_conduction_band_bottom_percent": {"Np 5f": 93, "F 2p": 6, "the rest": 1}, "shares_of_the_highest_filled_state_percent": {"Np 5f": 87, "F 2p": 13, "the rest": 1}, "shares_of_the_lowest_empty_state_percent": {"Np 5f": 99}, "other_spins_edge_below_the_valence_band_top_eV": 2.72, "other_spins_edge_above_the_conduction_band_bottom_eV": 0.24, "top_and_bottom_have_opposite_spins": false}, "structure": {"cell": {"a": 6.948, "c": 10.71}, "sites": [["Cs", "2b", 0, 0, 0], ["Rb", "2c", "1/3", "2/3", 0.25], ["Np", "2d", "2/3", "1/3", 0.25], ["F", "12i", 0.0672, 0.4062, 0.6402]], "relaxed_in": "r²SCAN+U (U = 1 eV on Np)", "starting_structure": "a calculated one from the Alexandria database"}, "ground_state": {"method": "r²SCAN+U", "program": "dft", "energy_above_hull_meV_per_atom": 51, "magnetic_order": "ferromagnetic", "kind_of_order_is_decided_in_this_method": false}, "notes_on_the_results": {"notes": ["The highest energy at which Cs 5p holds most of the states is −6.70 eV, and the next band begins 1.95 eV above that. The highest energy at which Rb 4p holds most of the states is −9.30 eV, and the next band begins 2.40 eV above that.", "The remaining notes are on the crystal's structure and ground state.", "The magnetic order is undecided, since the lowest states are too close to rank with confidence.", "The electrons with a U may settle in several states, and this is the lowest that a search found in this cell."]}, "run_times": {"this_property": ["r²SCAN+U single point with density of states (18 atoms, 48 k-points, 486-point k-mesh for the density of states, spin-polarised): 35 s on 16 vCPUs (AMD EPYC)."]}}